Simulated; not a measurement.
{"property": "binding energies and charge levels of a defect pair", "host": "3C-SiC", "formula": "SiC", "space_group": "F-43m", "defect": "B on a site of Si next to O on a site of C", "symbol": "B_Si–O_C", "method": "The defects' values and the gaps are calculated by DFT, and not measured. The main ones are the hybrid HSE06's, with r²SCAN's beside them where those were obtained. The program is the DFT code, a plane-wave PAW code, at 420 eV, with one mean-value k-point in each supercell. In every functional the cell is held at r²SCAN's lattice, and the host's sites and the distances between them are r²SCAN's. At each charge r²SCAN relaxed many starts in the small cell (sites, bonds made or broken, spins and random moves), and the best of those in the main cell. HSE06 then relaxed the best few at the charges that might be stable, with further starts where a carrier might settle on one atom. In the main cell the lowest states' energies add r²SCAN's change from that k-point to a 2×2×2 mesh. Charged cells have Kumagai and Oba's correction (Phys. Rev. B 89, 195205), by our own code, with the static permittivity. Band edges are the perfect crystal's in the same functional, a hybrid's from a coarse mesh plus r²SCAN's change to a fine one, and they aren't shifted to the measured gap. As a check of the size, r²SCAN's lowest structures were relaxed again in the large cell. There is no spin–orbit coupling, dispersion term or vibrational energy. Each run's spin is collinear and fixed. Open shells with no net spin were tried only on dangling bonds in a covalent crystal, or where some moments had turned over by themselves. Holes on separate anions were mostly tried only with parallel spins, so their net spin is undecided.", "known_error": "Against 60 measured levels of pairs, most of them in Si and none a deep one in an oxide, this method's HSE06 missed by 0.09 eV on average and by at most 0.42, so close levels or spins may be in the wrong order, and 14 of the 60 came out metastable or at or beyond a band's edge. Against 18 measured binding energies HSE06 missed by 0.21 eV on average and by at most 0.74, nearly always binding too strongly. Other functionals' values weren't checked against measurements. Levels in wide-gap oxides and nitrides are probably less sure, since they move with the share of exact exchange. The large cell moved about 95% of r²SCAN's levels and bindings by 0.09 eV or less, though it tends to move a layered host's further. Searching 61 defects again, with three times the random moves, found a lower state in HSE06 for 5 of them, by 0.2 to 0.5 eV, and at 7 of 183 stable charges.", "definitions": "The two parts are nearest neighbours of their kinds of site, and an interstitial lies beside its partner or on an atom beside it. A binding energy is the separate parts' energy less the pair's, so it's positive where they attract. At a fixed charge the parts share it in the cheapest way that their counted states allow, which may leave a hole (h⁺) or an electron (e⁻) to the crystal. At a given Fermi level each has its own stable charge, and electrons come and go at that level. A neutral defect is the lowest of its neutral state and its charged ones with their carriers given to the crystal, at the band's edge or self-trapped. Each charge has the lowest sites, shape and spin that were found for it, so a level may join states on unlike sites. Levels are thermodynamic. Stable charges, structures and unlabelled values are HSE06's. A level at or just beyond an edge is of a localised state, and may lie inside the real gap, above all where HSE06's is too narrow. Another functional's values are for the same charges, from its own valence band, and may lie outside its own gap. They're left out where no such state was obtained in it, or its lowest isn't counted. A state isn't counted if a carrier has over 30% of its weight spread on the far half of the atoms, so shallow, hydrogen-like levels are missing, and such a donor or acceptor shows as charged across the gap. Nor is one in which the host breaks down at an extreme charge, by joining its anions with more holes than the parts bring or by further atoms leaving their sites, though most that have a milder charge's shape do count, as do most pairs with v_O at +2. Such states weren't searched in full. A state's energy is its cell's less the perfect cell's, with its electrons exchanged at the valence band's top and no reservoir for its atoms. Its nearest atoms are in Å from its middle. An atom's moment is the spin in its share of the cell, which can be a neighbour's dangling bond's. A small v is a vacancy.", "notes_with_values_in_HSE06_unless_they_name_another_method": [], "band_gap_eV": {"HSE06": 2.23, "r2SCAN": 1.71}, "binding_energies": {"at_fixed_charge": [{"reaction": "B_Si(-1) + O_C(+2) → B_Si–O_C(+1)", "binding_eV": {"HSE06": 2.48, "r2SCAN": 2.46, "r2SCAN_in_the_large_cell": 2.46}}], "by_fermi_level_in_HSE06": [{"fermi_level": "the valence band's top", "reaction": "B_Si(0) + O_C(+2) + e⁻ → B_Si–O_C(+1)", "binding_eV": {"HSE06": 2.08}}, {"fermi_level": "mid-gap", "reaction": "B_Si(-1) + O_C(+2) → B_Si–O_C(+1)", "binding_eV": {"HSE06": 2.48}}, {"fermi_level": "the conduction band's bottom", "reaction": "B_Si(-1) + O_C(0) → B_Si–O_C(+1) + 2 e⁻", "binding_eV": {"HSE06": 2.12}}], "between_neutral_defects_in_HSE06": {"binding_eV": {"HSE06": 3.95}, "with_their_carriers_in_the_crystal": ["B_Si–O_C(+1)"]}, "further_apart_in_r2SCAN": {"charge": 1, "about": "Some pairings beyond nearest neighbours, on the nearest pair's kinds of site, each relaxed once at its spin, with no search. A negative energy means that it's bound more strongly.", "pairings": [{"sites_apart_Å": 3.61, "energy_above_the_nearest_pair_eV": {"r2SCAN": 1.63}}]}}, "stable_charges_in_HSE06": [1], "charge_transition_levels": [], "parts_alone": {"B_Si": {"stable_charges_in_HSE06": [0, -1], "charge_transition_levels": [{"transition": "(0/-1)", "above_valence_band_eV": {"HSE06": 0.4}, "below_conduction_band_in_HSE06_eV": 1.83}], "levels_at_or_just_beyond_an_edge_in_HSE06": [{"transition": "(+1/0)", "above_valence_band_eV": {"HSE06": 0.01}, "below_conduction_band_in_HSE06_eV": 2.22}]}, "O_C": {"stable_charges_in_HSE06": [2, 1, 0], "charge_transition_levels": [{"transition": "(+2/+1)", "above_valence_band_eV": {"HSE06": 1.89, "r2SCAN": 1.44, "r2SCAN_in_the_large_cell": 1.39}, "below_conduction_band_in_HSE06_eV": 0.34}, {"transition": "(+1/0)", "above_valence_band_eV": {"HSE06": 2.2, "r2SCAN": 1.74, "r2SCAN_in_the_large_cell": 1.66}, "below_conduction_band_in_HSE06_eV": 0.02}]}}, "states": [{"method": "HSE06, with r²SCAN's change to the finer mesh in its energy", "charge": 1, "stable_for_fermi_levels_eV": [0.0, 2.23], "net_spin_μB": 0, "structure": "One O lies 0.30 Å from a 4-fold site of C, with 3 Si at 1.85 Å. One B lies 0.48 Å from a 4-fold site of Si, with 3 C at 1.63 Å. Those two atoms are 2.67 Å apart.", "energy_eV": {"HSE06": 163.231}, "of_which_Kumagai_Oba_correction_eV": 0.098, "nearest_atoms": ["O -0.77 -0.77 0.77", "B 0.77 0.77 -0.77", "C 1.52 -0.47 -1.52", "C -0.47 1.52 -1.52", "C 1.52 1.52 0.47", "Si 0.48 -1.73 1.73", "Si -1.73 0.48 1.73", "Si -1.73 -1.73 -0.48"]}], "search": {"charges_tried": [-1, 0, 1, 2, 3], "r2SCAN_relaxations_in_the_small_cell": 185, "r2SCAN_relaxations_in_the_main_cell": 5, "HSE06_relaxations": 3}, "host_crystal": {"lattice": "relaxed in r²SCAN", "primitive_cell_Å": ["2.1781 -2.1781 0.0000", "-2.1781 0.0000 -2.1781", "2.1781 2.1781 0.0000"], "atoms_Å": ["Si 0.0000 0.0000 0.0000", "C 1.0891 -1.0891 -1.0891"], "static_permittivity_in_r2SCAN_xx_yy_zz": [9.8, 9.8, 9.8], "supercells": {"small": {"atoms": 90, "nearest_image_Å": 10.2}, "main": {"atoms": 216, "nearest_image_Å": 13.1, "matrix": [[-3, 0, 3], [-3, 0, -3], [-3, -6, -3]], "k_point": [0.23, -0.23, -0.25]}, "large": {"atoms": 512, "nearest_image_Å": 17.4}}}, "run_times": ["search of many r²SCAN relaxations, four at a time, in the small cell, 9 runs (90 atoms): 472 to 834 s each on 16 vCPUs (AMD EPYC).", "r²SCAN relaxation, in the main cell, 7 runs: 47 to 112 s each on 8 vCPUs (AMD EPYC).", "HSE06 band edges, in the primitive cell (2 atoms): 6 s on 32 vCPUs (AMD EPYC).", "r²SCAN band edges, in the primitive cell, 2 runs (2 atoms): 4 to 17 s each on 32 vCPUs (AMD EPYC).", "HSE06 relaxation, in the main cell, 4 runs: 5 to 10 s each on one H100.", "r²SCAN single point, in the main cell on 2×2×2 k-points, 8 runs: 61 to 191 s each on 16 vCPUs (AMD EPYC).", "r²SCAN single point, in the main cell, 3 runs: 36 to 67 s each on 8 vCPUs (AMD EPYC).", "r²SCAN relaxation, in the large cell, 3 runs: 6 to 9 s each on one H100."]}